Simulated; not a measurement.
{"film": "amorphous InGaZnO₄ of low density (5.53 g/cm³)", "defect": "a proton", "series": "Protons in whole cells of amorphous In–Ga–Zn oxides, from film to film", "method": "Plane-wave PAW DFT in our DFT code, at the one k-point (¼, ¼, ¼) and at the film's own fixed lattice. r²SCAN found the structures, with the middle of a smooth cutoff at 330 eV in the searches and then at 540 eV. HSE06, DD-PBE0 and HISS are single points at those structures, at 510 eV. DD-PBE0 has 1/ε∞ = 0.292 of exact exchange, by the film's calculated ε∞, and HISS is a double range-separated hybrid. An even number of electrons was relaxed without spin, and then tested for a lower magnetic state in r²SCAN, but not in the hybrids. \"HSE06, relaxed\" has each structure converged again in HSE06. The search alone was at the k-point (½, ½, ½). A site is named by the metals about its O in the perfect film. The proton was relaxed from three starts on every O, and from more on the lower ones, with no anneal of the film. The hydride was relaxed in holes throughout the cell, and again about the lowest. A minimum or a hop wasn't kept if its atoms that move over 0.5 Å are 20 or more, and form a chain across the cell, and so join their own images. A glass can relax for good when it's disturbed. So at low or limiting minima the defect was undone and the film relaxed, and any gain of over 0.05 eV was added back there, and at each minimum that is nearer to that film than to the first. That test can miss a gain, so a low site may still owe some of its depth to one. It can also find a gain that a form hadn't taken, which puts that form too high. At −1, H was also searched throughout the cell as a hydroxyl beside two electrons that metals trap, mostly by drawing two metals together as the O between them made way. That search was at (¼, ¼, ¼), and passed over any form whose undoing left the glass itself lower. Each such form has its own correction for images. It had no hops, so how fast it arises is unknown. The table's energies are r²SCAN single points at 540 eV on the search's structures. An O's lowest minimum may also be one that the search for hops came upon, and the low sites were searched hardest. The cell's lowest were relaxed again at 540 eV. A linear fit of ours, of the hybrids' energies to interatomic distances, then picked any further minima of charge +1 that a hybrid might put under the lowest, and up to three of those were converged too. One was passed over if it lay in another relaxed film, or if its own or a neighbour's undoing showed a gain in r²SCAN, or by that fit one of over half its depth in a hybrid. No value is the fit's. A formation energy has the Fermi level at the same method's conduction edge, with the atoms at rest, counts O from ½O₂ and H from ½H₂, and has Kumagai and Oba's correction for a charge's images, as the mean over the cell's converged structures at that charge. The level is the Fermi level at which the lowest forms that were found at the two charges tie, wherever they lie in the cell. It's counted from that edge, so one in the gap is negative. Lengths, charges and harmonic wavenumbers are r²SCAN's. In, Ga and Zn count as bonded to O within 2.65, 2.35 and 2.5 Å, and to H within 2.45, 2.2 and 2.25. A bond to O is broken or made if it passes that by 0.15 Å on both sides.", "film's_making": "The film is modelled by 8 cubic, periodic and stoichiometric cells of 168 atoms, with no surface and no hydrogen of their own. A learned potential cooled each from a melt, at 10 K/ps from 1,900 to 700 K, in a swollen box that it then released, which left it less dense, with wider voids. r²SCAN relaxed the cells to zero pressure, though a cube keeps a shear stress of about 1 GPa, and aged them: it put a vacancy (neutral, and +2) or a proton at each O, or a hydride beside each metal atom, relaxed, undid that and relaxed again, and kept any form that was over 0.04 eV lower with no O–O or metal–metal bond. A wider search can still find lower ones. A sputtered or ALD film isn't made so, and its structure may differ.", "known_errors": "In six cells of different compositions, r²SCAN's search for the proton went on with more starts at every O and about 70% more hops, which lowered the lowest site in one, by 0.06 eV. An anneal by a learned potential, of 32 ps at up to 900 K, then led to a deeper site in two, by 0.12 and 0.18 eV (9 and 15% of the long-range barrier), or in all six, by up to 0.5, if changes that span the cell count. None of those cells was of lowered density. Some of a site's depth in a hybrid may be a gain of the film's that r²SCAN lacks. The remaining tests were of defects at single sites in such films. Forms in five compositions were relaxed again in cells eight times as large, in r²SCAN at the lower cutoff and with no new search. Some bare vacancies then gave their electrons to the band, and fell by 0.4 to 1.5 eV (30% of r²SCAN's gap or more), so the small cell can hold forms that a film wouldn't. They were all three neutral ones whose filled level lay within 0.3 eV of the conduction edge, three of 13 from there to 0.7, and seven of nine at +1 within 0.6, but none of 13 deeper forms. With electrons kept at the defect, 39 levels moved by 0.05 eV (root mean square; 4% of that gap), and 81 formation energies by 0.06, but 20 others, in which more than five atoms move over 0.5 Å, by 0.18 (15%). At the same structures, 16 r²SCAN levels differed in VASP by 0.04 eV, and 40 formation energies by 0.07 (root mean squares; 3 and 5% of the gap). From each method's conduction edge, 29 levels lay on average 0.57 eV higher in r²SCAN than in the RPA with G₀W₀'s edge, and 0.40 higher in HSE06 (19 and 14% of G₀W₀'s gap). DD-PBE0's and HISS's differed from the RPA's by 2 and 5% of it (root mean squares), though their gaps are 17% wider. Those tests were made before the hydroxyl was searched at −1. With about twice the starts its energy stayed within 0.05 eV at 17 of 24 sites, fell at six, by up to 0.3 eV (about 25% of r²SCAN's gap), and rose at one, by 0.4. A site then also starts from the whole cell's other minima, which lowered about one in eight, by a median of 0.3 eV and up to 1.2. Others may be missed by as much. In cells eight times as large, 20 forms with two electrons trapped beside one H were relaxed again too. Five of the nine whose filled level lay over r²SCAN's conduction edge or within 0.3 eV of it gave them to the band, but none of 11 deeper ones. With their electrons kept, their levels moved by 0.05 eV (root mean square; 3% of r²SCAN's gap). With the hydroxyl, 13 r²SCAN levels differed in VASP by 0.02 eV (2% of the gap), and 11 lay on average 0.57 eV over the RPA's, HSE06's 0.36 over, DD-PBE0's 0.04 under and HISS's 0.06 over (19, 12, 1 and 2% of G₀W₀'s gap). The correction for images puts its whole charge at the H, which by a model of two point charges lowers its level by about 0.02 eV.", "lab_check": "We found no measured thermodynamic level or formation energy of this defect in an amorphous film, so those and their trends with composition are unchecked. r²SCAN and HSE06 make H a shallow donor in crystalline ZnO, In₂O₃ and β-Ga₂O₃, as H or muonium is observed to be, while DD-PBE0 and HISS put its (+1/−1) level 0.3 eV under β-Ga₂O₃'s conduction edge. In dense amorphous InGaZnO₄ each method makes the lowest H⁺ stabler than the lowest H⁻ up to the conduction edge, in all eight cells, and in HSE06 no neutral atom was stable at any of 58 sites, as measured carriers and muons imply. A hydroxyl beside two trapped electrons, which was searched after that check, is stabler than the cell's lowest H⁺ at the edge in one of them in DD-PBE0 and HISS, and in none in r²SCAN or HSE06. With no bar set, H⁻'s filled level there (at the 50 or so sites where it stood out from the valence band) was on average 27% shallower in HSE06 than a measured state that grows with H but may be OH's, and 3 to 6% deeper in HISS and DD-PBE0. Five of hydrogen's harmonic wavenumbers in crystalline ZnO and In₂O₃ were 5.3% from measured ones in r²SCAN (root mean square, with the stretches' anharmonicity taken out), which just misses our bar of 5%. HSE06's gap of amorphous InGaZnO₄ is 21% under measured ones, and DD-PBE0's and HISS's are 8 to 9% over.", "cell": {"name": "cell 8", "atoms": "In24 Ga24 Zn24 O96", "side_Å": 13.19, "film's_density_g/cm³": 5.53, "defects_per_cm³": "4e+20"}, "table_in_r²SCAN": {"columns": "the O and its metals; and at its lowest minimum, H's distances to that O and to the next in Å, the furthest move of an atom of the film in Å, and the energy. Energies are in eV, over the table's lowest.", "rows": ["72 InGaZn 0.987 1.82 0.4 0.86", "73 Ga2Zn 0.985 1.70 1.1 1.11", "74 GaZn2 0.968 2.84 0.2 0.52", "75 InGaZn2 0.976 2.44 1.8 0.67", "76 In3Zn 0.974 2.16 0.3 0.73", "77 In2Zn 0.976 2.31 0.3 0.87", "79 In2Ga 0.971 2.64 0.3 1.40", "80 InGa2Zn 0.981 2.10 1.3 1.09", "81 In4 1.004 1.65 0.7 1.22", "82 In4 0.977 2.00 1.3 0.56", "83 In3Ga 0.989 1.82 0.4 0.99", "84 InGaZn2 0.980 1.96 0.7 1.61", "85 In2Zn 0.981 2.11 0.3 0.46", "86 GaZn2 0.987 1.95 0.3 0.77", "87 InGa2Zn 0.972 2.07 0.3 0.90", "88 InGa2 0.981 1.88 0.3 1.42", "89 In2Ga 1.008 1.75 0.5 0.76", "90 In2Zn2 1.011 1.66 0.4 0.97", "91 InGaZn 0.969 2.03 1.4 1.20", "92 Ga2Zn 1.002 1.80 1.5 1.26", "93 InGa2 0.977 2.64 0.5 1.62", "94 InGaZn 0.972 2.39 0.4 0.91", "95 InGaZn 1.022 1.61 0.4 0.77", "96 Ga2Zn 0.987 1.91 0.4 1.57", "97 InZn2 0.968 2.88 0.3 0.00", "98 GaZn2 0.967 2.78 1.6 0.04", "99 InGa2Zn 0.974 2.32 1.0 1.34", "100 InGaZn 0.980 2.06 0.8 0.40", "101 Ga3 0.972 2.78 0.8 1.50", "102 GaZn3 0.982 2.00 1.7 1.10", "103 Ga2Zn 0.975 2.48 0.7 1.51", "104 InGa2 0.990 1.70 0.8 0.84", "105 InGa2Zn 0.975 2.52 1.0 1.69", "106 InGaZn 0.987 1.90 0.7 0.96", "107 Ga2Zn 0.979 2.19 0.8 1.34", "108 In3Ga 0.984 1.94 0.8 1.40", "109 In3Zn 0.967 2.12 0.7 1.11", "110 Ga2Zn 1.021 1.50 0.7 0.84", "111 In2Zn 0.985 2.04 0.4 0.38", "112 Ga2Zn 0.975 2.46 1.5 1.10", "113 GaZn3 0.983 1.88 0.9 1.20", "114 InZn2 0.973 2.03 1.1 0.47", "115 InGa2 0.999 1.81 0.2 1.31", "116 InGaZn 0.980 2.46 0.3 1.50", "117 InZn3 0.981 2.07 1.8 0.89", "118 In2Zn2 0.976 2.04 1.9 0.47", "119 InGa2Zn 0.983 1.91 0.8 0.87", "120 In3Zn 0.987 1.80 0.4 0.67", "121 InGaZn 0.973 2.72 0.3 0.93", "122 In2Zn 0.993 1.60 0.9 0.43", "123 In2GaZn 0.987 1.78 1.5 0.52", "124 InGa2 0.990 2.05 0.8 1.24", "125 In3Ga 1.041 1.50 0.8 1.05", "126 In2Zn 0.967 2.54 0.7 0.53", "127 In4 0.988 1.88 0.4 1.12", "128 In2Ga2 0.998 1.74 1.1 0.95", "129 GaZn3 0.990 1.85 0.4 0.76", "130 InGaZn 0.971 2.36 0.8 0.98", "131 InGaZn2 0.976 2.31 0.6 1.20", "132 In3Zn 0.994 1.67 0.6 0.69", "133 In2Zn 0.970 2.58 0.3 0.81", "134 Ga3 0.997 1.88 0.8 0.67", "135 InGaZn2 0.994 1.65 0.9 1.38", "136 In2Ga2 0.987 1.88 0.6 1.08", "137 InGa2 0.996 1.92 0.8 0.73", "138 InGa2Zn 0.980 2.10 0.7 2.40", "139 In2GaZn 1.000 1.65 0.4 0.67", "140 InZn2 0.970 2.67 0.7 0.54", "141 GaZn2 1.002 1.77 0.4 0.85", "142 Ga2Zn2 1.001 1.66 0.8 0.77", "143 Ga2Zn 0.992 1.86 1.9 0.67", "144 Ga2Zn 0.974 2.21 1.2 1.27", "145 In3 0.974 2.18 0.3 0.65", "146 Ga2Zn 0.972 2.31 1.4 0.68", "147 In3 0.965 2.33 0.9 0.41", "148 In3Zn 0.998 1.71 0.8 1.32", "149 InGa2 0.973 2.79 0.4 1.73", "150 In3Zn 0.971 2.43 0.8 0.78", "151 In3Zn 0.978 2.10 0.7 1.61", "152 In2Ga 0.977 2.34 0.8 0.81", "153 In2Zn 0.970 2.31 0.2 0.75", "154 GaZn2 1.023 1.59 0.4 0.76", "155 Ga2Zn 0.979 2.13 1.3 0.94", "156 In2Ga2 0.979 1.97 0.6 1.22", "157 In3Zn 0.975 1.94 1.2 1.23", "158 InGa2 1.008 1.69 0.4 1.71", "159 In2Zn 0.975 2.28 0.8 0.79", "160 InGaZn 0.981 2.05 0.5 0.43", "161 In2GaZn 0.974 2.35 0.8 1.20", "162 GaZn2 1.021 1.53 0.3 0.21", "163 GaZn3 0.972 2.10 1.2 0.99", "164 In2Ga 0.977 2.15 0.2 0.97", "165 In3 0.971 2.38 0.7 0.74", "166 GaZn2 0.971 1.95 0.8 0.64", "167 In2Zn2 0.976 2.15 0.5 0.73"], "mean_eV": 0.95, "standard_deviation_eV": 0.4, "mean_by_metals_eV": {"InZn2": "0.34 at 3 sites", "GaZn2": "0.54 at 7 sites", "In3": "0.60 at 3 sites", "In2Zn": "0.63 at 8 sites", "In2Zn2": "0.72 at 3 sites", "In2GaZn": "0.80 at 3 sites", "InGaZn": "0.89 at 10 sites", "In4": "0.97 at 3 sites", "In2Ga": "0.98 at 4 sites", "GaZn3": "1.02 at 4 sites", "In3Zn": "1.02 at 8 sites", "In2Ga2": "1.08 at 3 sites", "Ga2Zn": "1.12 at 11 sites", "In3Ga": "1.14 at 3 sites", "InGaZn2": "1.21 at 4 sites", "InGa2": "1.32 at 8 sites", "InGa2Zn": "1.38 at 6 sites"}}, "O_on_which_no_minimum_was_kept": {"InGaZn": 1}, "cell's_gap_eV": {"r²SCAN": 1.25, "HSE06": 2.37, "DD-PBE0": 3.49, "HISS": 3.29, "HSE06, relaxed": 2.42}, "lowest_at_charge_+1": [{"site": "O 97 (InZn2)", "its_metals_in_the_perfect_film_(and_how_many_O_each_has)": "Zn at 1.89 Å (4 O), Zn at 1.91 Å (4 O), In at 2.13 Å (6 O)", "hydrogen_is": "a hydroxyl", "hydrogen": [{"nearest_O_Å": 0.968, "next_O_Å": 2.88, "between_those_O_Å": 3.13, "nearest_O's_metals": "Zn at 2.03 Å (4 O), Zn at 2.06 Å (4 O), In at 2.47 Å (6 O)", "Bader_charge_e": 0.57}], "H's_wavenumbers_cm⁻¹": [3730, 812, 690], "film's_change": {"furthest_move": "Zn by 0.26 Å"}, "atoms_within_3.5_Å_xyz": "H 0.00 0.00 0.00; O 0.54 -0.26 -0.76; Zn -0.11 1.01 -2.24; Zn -0.17 -2.00 -1.52; In 2.32 -1.52 0.40; O -1.17 2.33 -1.24; O 1.78 -0.59 2.27; O 0.97 -2.94 -0.19; O -3.16 -0.19 -0.17; O -1.89 1.56 2.18; O -1.86 -2.59 -0.78; Zn 2.46 1.35 1.85", "formation_energy_eV": {"r²SCAN": -1.16, "HSE06": -1.03, "DD-PBE0": -0.61, "HISS": -0.82, "HSE06, relaxed": -1.0}}, {"site": "O 97 (InZn2)", "its_metals_in_the_perfect_film_(and_how_many_O_each_has)": "Zn at 1.89 Å (4 O), Zn at 1.91 Å (4 O), In at 2.13 Å (6 O)", "hydrogen_is": "a hydroxyl", "hydrogen": [{"nearest_O_Å": 0.968, "next_O_Å": 2.85, "between_those_O_Å": 3.12, "nearest_O's_metals": "Zn at 2.03 Å (4 O), Zn at 2.07 Å (4 O), In at 2.50 Å (6 O)", "Bader_charge_e": 0.56}], "H's_wavenumbers_cm⁻¹": [3730, 812, 684], "film's_change": {"furthest_move": "Zn by 0.75 Å", "move_over_0.5_Å": "1 Zn", "bonds_made": "1 Zn–O"}, "atoms_within_3.5_Å_xyz": "H 0.00 0.00 0.00; O 0.57 -0.27 -0.74; Zn -0.10 0.98 -2.25; Zn -0.13 -2.02 -1.48; O -1.16 2.28 -1.24; In 2.36 -1.54 0.45; O 1.00 -2.94 -0.15; O 1.95 -0.60 2.36; O -3.13 -0.17 -0.21; O -1.82 -2.61 -0.75; O -1.91 1.57 2.21; Zn 2.47 1.37 1.88; O 0.82 1.71 2.88; In -2.51 2.36 0.35; Ga -2.80 -1.96 0.69", "formation_energy_eV": {"r²SCAN": -1.15, "HSE06": -1.02, "DD-PBE0": -0.6, "HISS": -0.81, "HSE06, relaxed": -0.98}}], "lowest_H⁻_at_charge_−1,_from_170_starts": [{"hydrogen_is": "H on metal", "hydrogen": [{"nearest_O_Å": 2.913, "its_metals": "Zn at 1.65 Å (4 O), Zn at 1.74 Å (3 O)", "Bader_charge_e": -0.43}], "H's_wavenumbers_cm⁻¹": [1638, 726, 520], "film's_change": {"furthest_move": "Zn by 0.80 Å", "move_over_0.5_Å": "2 Zn", "bonds_made": "1 Zn–O"}, "atoms_within_3.5_Å_xyz": "H 0.00 0.00 0.00; Zn 0.62 -0.56 1.42; Zn 0.27 0.91 -1.46; O -0.90 -2.61 -0.92; O -0.11 2.75 -0.96; Zn -1.59 -1.28 -2.09; O 2.37 0.36 1.68; O -0.14 -0.32 -2.93; O -0.74 -0.34 2.92; O -2.77 0.10 -1.32; O 2.22 0.85 -1.95; O 2.27 -2.22 0.58; O 0.32 -2.67 2.19", "formation_energy_eV": {"r²SCAN": 0.62, "HSE06": 0.42, "DD-PBE0": -0.06, "HISS": 0.01, "HSE06, relaxed": 0.38}}, {"hydrogen_is": "H on metal", "hydrogen": [{"nearest_O_Å": 2.906, "its_metals": "Zn at 1.65 Å (4 O), Zn at 1.73 Å (3 O)", "Bader_charge_e": -0.43}], "H's_wavenumbers_cm⁻¹": [1631, 739, 530], "film's_change": {"furthest_move": "Zn by 0.77 Å", "move_over_0.5_Å": "1 Zn"}, "atoms_within_3.5_Å_xyz": "H 0.00 0.00 0.00; Zn 0.66 -0.61 1.39; Zn 0.29 0.90 -1.45; O -0.09 2.74 -0.97; Zn -1.56 -1.27 -2.10; O -0.89 -2.63 -0.96; O 2.39 0.35 1.68; O -0.12 -0.32 -2.94; O -0.70 -0.32 2.92; O -2.74 0.11 -1.32; O 2.24 0.84 -1.94; O 2.23 -2.20 0.55; O 0.23 -2.69 2.13", "formation_energy_eV": {"r²SCAN": 0.66, "HSE06": 0.46, "DD-PBE0": -0.01, "HISS": 0.06, "HSE06, relaxed": 0.38}, "notes": ["Converging it again in HSE06 moved an atom by 0.6 Å, to another structure, whose energy is the one given."]}], "level_(+1/−1)_with_H⁻_alone_at_−1,_from_the_conduction_edge_eV": {"r²SCAN": 0.89, "HSE06": 0.72, "DD-PBE0": 0.28, "HISS": 0.41, "HSE06, relaxed": 0.69}, "methods_agree_on_its_sign": true, "lowest_hydroxyls_beside_two_trapped_electrons_at_charge_−1,_from_382_starts": [{"hydrogen_is": "a hydroxyl", "hydrogen": [{"nearest_O_Å": 0.971, "next_O_Å": 2.26, "between_those_O_Å": 3.08, "nearest_O's_metals": "In at 2.16 Å (6 O), In at 2.47 Å (4 O), In at 2.49 Å (6 O)", "Bader_charge_e": 0.56}], "trapped_electrons": {"of_the_highest_filled_level": "In with 4 O has 18% (and gains 0.60 e), In with 3 O has 15% (and gains 0.49 e)", "closest_of_those_metals": "In–In at 2.77 Å, against 3.29 in the perfect film"}, "H's_wavenumbers_cm⁻¹": [3638, 978, 591], "film's_change": {"furthest_move": "O by 2.54 Å", "move_over_0.5_Å": "1 O, 2 Zn and 1 In", "bonds_broken": "3 In–O and 2 Zn–O", "bonds_made": "2 In–O and 2 Zn–O"}, "atoms_within_3.5_Å_xyz": "H 0.00 0.00 0.00; O 0.86 -0.36 -0.27; O -1.23 1.90 -0.07; Zn -1.55 0.63 -1.56; In 2.12 0.16 1.40; O -1.51 -1.27 -1.64; In 0.38 -1.95 -2.12; O 1.26 2.07 1.61; In 1.95 1.24 -1.79; In 0.56 2.98 -0.14", "formation_energy_eV": {"r²SCAN": -0.06, "HSE06": -0.35, "DD-PBE0": -0.84, "HISS": -0.72, "HSE06, relaxed": -0.38}, "notes": ["The film doesn't go back once this form is undone, but in r²SCAN stays 0.94 eV over where it began, which could hide a gain of its own."]}, {"hydrogen_is": "a hydroxyl", "hydrogen": [{"nearest_O_Å": 0.979, "next_O_Å": 1.98, "between_those_O_Å": 2.93, "nearest_O's_metals": "Zn at 1.96 Å (4 O), In at 2.14 Å (6 O)", "Bader_charge_e": 0.61}], "trapped_electrons": {"of_the_highest_filled_level": "In with 4 O has 20% (and gains 0.65 e), In with 4 O has 17% (and gains 0.48 e)", "closest_of_those_metals": "In–In at 2.80 Å, against 4.67 in the perfect film"}, "H's_wavenumbers_cm⁻¹": [3470, 1114, 699], "film's_change": {"furthest_move": "In by 1.14 Å", "move_over_0.5_Å": "2 In, 1 Zn and 2 O", "bonds_broken": "2 In–O", "bonds_made": "1 Zn–O"}, "atoms_within_3.5_Å_xyz": "H 0.00 0.00 0.00; O 0.87 -0.31 -0.32; O -1.44 0.84 1.07; O -1.70 -0.56 -1.74; Zn 1.90 1.11 -1.19; In 1.43 -2.02 0.84; O -0.81 -2.46 0.51; O 0.89 2.33 1.13; Zn 0.00 -0.82 -2.67; O 0.21 -1.07 2.64; In -0.99 2.76 0.26; In 0.09 1.20 2.76; Ga -1.45 -1.62 2.10; Ga -1.79 -2.28 -1.14; O 1.49 0.32 -3.01; O -1.84 2.44 -1.58", "formation_energy_eV": {"r²SCAN": -0.04, "HSE06": -0.3, "DD-PBE0": -0.73, "HISS": -0.48, "HSE06, relaxed": -0.32}}, {"hydrogen_is": "a hydroxyl", "hydrogen": [{"nearest_O_Å": 1.013, "next_O_Å": 1.56, "between_those_O_Å": 2.56, "nearest_O's_metals": "In at 2.14 Å (5 O), In at 2.18 Å (5 O), Zn at 2.48 Å (5 O)", "Bader_charge_e": 0.63}], "trapped_electrons": {"of_the_highest_filled_level": "In with 4 O has 15% (and gains 0.53 e), In with 5 O has 13% (and gains 0.42 e), In with 5 O has 8% (and gains 0.17 e)", "closest_of_those_metals": "In–In at 2.82 Å, against 3.08 in the perfect film"}, "H's_wavenumbers_cm⁻¹": [2752, 1242, 1001], "film's_change": {"furthest_move": "O by 2.48 Å", "move_over_0.5_Å": "1 O and 1 In", "bonds_broken": "3 In–O", "bonds_made": "1 In–O"}, "atoms_within_3.5_Å_xyz": "H 0.00 0.00 0.00; O -0.65 -0.64 -0.43; O 1.05 0.75 0.87; In -2.50 0.41 -0.67; Zn -1.06 -1.56 1.84; In 2.28 -1.00 0.99; In 0.22 -1.89 -1.98; Zn 1.35 2.61 0.04; O 1.70 -2.39 -0.49; O -1.89 2.36 -0.15; In 0.52 1.07 2.87; O -2.98 -0.51 1.14; O 1.01 -2.10 2.28; O 0.53 2.62 -1.87; O -1.14 -0.10 3.08", "formation_energy_eV": {"r²SCAN": 0.26, "HSE06": 0.06, "DD-PBE0": -0.35, "HISS": -0.08, "HSE06, relaxed": 0.02}, "notes": ["Here, in r²SCAN, the highest filled level lies over the conduction edge or within 0.3 eV of it, so in a larger cell the band may take its electrons.", "The film doesn't go back once this form is undone, but in r²SCAN stays 1.43 eV over where it began, which could hide a gain of its own."]}], "that_level_with_the_lower_of_H⁻_and_a_hydroxyl_beside_two_trapped_electrons_eV": {"r²SCAN": 0.55, "HSE06": 0.34, "DD-PBE0": -0.11, "HISS": 0.05, "HSE06, relaxed": 0.31}, "methods_agree_on_that_one's_sign": false, "notes": ["The defect was undone at 73 minima of charge +1, and the film gained under 0.05 eV at each."], "run_times": ["rough r²SCAN relaxations of a search, in our DFT code, 177 runs (168 to 169 atoms): 133 to 3,096 s each on 4 vCPUs (AMD EPYC, Intel Xeon).", "r²SCAN single points at the search's sites, with the search for lower states, in our DFT code, 4 runs (169 atoms): 95 to 124 s each on one H200.", "r²SCAN relaxation and single point, in our DFT code, 8 runs (169 atoms): 13 to 20 s each on one H200.", "single points in HSE06, DD-PBE0, HISS, with the search for lower states, in our DFT code, 19 runs (168 to 169 atoms): 39 to 72 s each on one H200.", "HSE06 relaxation and single point, in our DFT code, 9 runs (168 to 169 atoms): 26 to 35 s each on one H200.", "r²SCAN relaxation and single point, in our DFT code, 7 runs (168 to 169 atoms): 220 to 846 s each on 8 vCPUs (AMD EPYC, Intel Xeon).", "rough r²SCAN relaxations of a search, in our DFT code (168 atoms): 42 s on 8 vCPUs (AMD EPYC).", "single points in r²SCAN, HSE06, DD-PBE0, HISS, with the search for lower states, in our DFT code (168 atoms): 132 s on one H200.", "single points in HSE06, with the search for lower states, in our DFT code (168 atoms): 52 s on one H200.", "the whole cell's rough r²SCAN force constants, by finite differences, in our DFT code, 16 runs (169 atoms): 128 to 173 s each on one H200.", "r²SCAN saddle search and single point, in our DFT code, 10 runs (169 atoms): 14 to 23 s each on one H200.", "HSE06 saddle search and single point, in our DFT code, 10 runs (169 atoms): 29 to 45 s each on one H200.", "the molecule H₂ in each method, in our DFT code (2 atoms): 53 s on one H200.", "r²SCAN saddle search and single point, in our DFT code, 8 runs (169 atoms): 221 to 570 s each on 8 vCPUs (AMD EPYC, Intel Xeon).", "single points in HSE06, DD-PBE0, HISS, with the search for lower states, in our DFT code, 11 runs (169 atoms): 41 to 64 s each on one H100.", "HSE06 saddle search and single point, in our DFT code, 8 runs (169 atoms): 30 to 70 s each on one H100.", "the whole cell's rough r²SCAN force constants, by finite differences, in our DFT code, 8 runs (169 atoms): 136 to 223 s each on one H100.", "r²SCAN force constants by finite differences, in our DFT code, 8 runs (169 atoms): 10 to 20 s each on one H200.", "HSE06 relaxation and single point, in our DFT code, 3 runs (169 atoms): 26 to 30 s each on one H100.", "r²SCAN force constants by finite differences, in our DFT code, 3 runs (169 atoms): 435 to 781 s each on 8 vCPUs (AMD EPYC, Intel Xeon)."]}